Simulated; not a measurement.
{"material": "amorphous Al₅₄Ba₂₅Si₁₆B₅ oxide", "nominal_atomic_percent": {"Al": 22.0, "B": 2.04, "Ba": 10.18, "O": 59.27, "Si": 6.52}, "how_its_cells_were_made": "The learned potential PET-MAD-S 1.6 cooled 6 melts of about 100 atoms (starting temperature 3800 to 4500 K) at 100 to 120 K/ps, with its pressure corrected to DFT's, to 45% of their starting temperature, and then to 300 K in a few ps. VASP, in r²SCAN+rVV10 without spin, then relaxed each glass's atoms and volume at 0 K. Springs kept the hot anions from pairing. So fast a quench leaves more disorder than a real glass has, and the composition may really crystallise or unmix.", "cell": "Number 4 of 6. One cell's values scatter about the glass's.", "atoms_in_the_cell": {"Al": 22, "B": 2, "Ba": 11, "O": 59, "Si": 6}, "structure": {"method": "A learned potential's quench, last relaxed in r²SCAN+rVV10 by our DFT code.", "cubic_cell_side_angstrom": 11.535, "positions_angstrom": {"Al": [[2.49, 4.77, 10.19], [3.38, 0.39, 10.24], [8.98, 4.84, 9.3], [1.13, 5.76, 0.97], [3.53, 0.57, 1.27], [7.0, 7.71, 2.54], [3.6, 2.31, 3.72], [8.12, 1.04, 1.45], [2.52, 7.34, 3.09], [7.96, 11.36, 8.63], [7.14, 5.4, 7.01], [7.96, 8.37, 8.3], [3.67, 5.51, 4.24], [10.56, 10.12, 8.14], [9.67, 7.28, 4.01], [11.46, 4.8, 9.78], [2.38, 2.86, 8.44], [10.46, 7.11, 7.36], [1.72, 2.71, 5.9], [4.04, 4.99, 7.21], [1.25, 4.65, 3.85], [6.93, 2.19, 3.98]], "B": [[7.36, 1.68, 6.75], [0.19, 8.28, 2.0]], "Ba": [[4.19, 0.41, 6.44], [6.0, 3.12, 9.31], [5.08, 4.41, 1.43], [11.37, 1.2, 10.58], [5.01, 8.11, 6.46], [8.21, 10.57, 5.05], [3.86, 8.22, 0.06], [0.8, 9.27, 5.35], [9.27, 9.37, 11.53], [9.69, 4.1, 1.22], [10.04, 3.06, 6.63]], "O": [[2.2, 8.18, 9.33], [1.28, 3.46, 9.91], [2.27, 0.53, 0.04], [0.59, 4.75, 2.28], [7.43, 8.01, 9.95], [7.67, 7.43, 0.91], [0.68, 10.3, 8.81], [8.03, 5.49, 10.63], [11.15, 7.9, 3.19], [3.63, 4.18, 9.09], [9.77, 8.46, 8.33], [1.01, 2.21, 7.44], [2.5, 1.52, 4.85], [8.36, 1.15, 7.56], [4.79, 0.39, 11.42], [3.34, 10.31, 9.63], [5.54, 8.71, 2.43], [11.39, 5.62, 11.35], [3.02, 3.57, 6.79], [1.94, 6.25, 4.36], [10.1, 3.65, 9.95], [2.74, 9.67, 7.14], [7.37, 9.94, 7.75], [6.1, 1.8, 7.17], [5.24, 10.13, 4.69], [5.23, 2.18, 4.26], [11.42, 9.24, 1.19], [3.39, 1.5, 8.95], [3.64, 2.1, 2.0], [6.73, 0.39, 9.73], [3.18, 6.54, 7.54], [7.47, 3.67, 3.09], [1.42, 7.45, 1.69], [6.59, 6.1, 3.16], [7.67, 0.88, 3.1], [2.7, 5.46, 0.21], [0.65, 7.48, 7.32], [9.54, 10.97, 9.34], [3.87, 6.33, 2.68], [7.62, 4.93, 5.41], [7.48, 7.11, 7.24], [1.37, 5.77, 9.2], [3.92, 10.76, 2.28], [5.66, 5.11, 7.82], [3.15, 8.81, 3.74], [5.59, 6.39, 11.2], [9.19, 5.67, 3.42], [10.34, 5.71, 8.49], [9.69, 1.49, 0.95], [10.45, 10.47, 6.45], [8.09, 4.25, 7.98], [0.51, 3.69, 5.07], [7.83, 1.98, 5.48], [4.61, 5.69, 5.6], [7.39, 11.09, 0.64], [10.11, 7.27, 5.68], [8.31, 8.34, 3.55], [6.85, 1.97, 0.42], [2.97, 3.97, 3.81]], "Si": [[6.42, 0.52, 11.3], [1.84, 6.99, 8.26], [4.54, 9.67, 3.31], [2.19, 9.7, 8.66], [7.13, 6.81, 11.02], [7.7, 5.12, 3.83]]}}, "density": {"method": "The volume that VASP's r²SCAN+rVV10 gave after the learned potential's quench.", "known_error": "It was 4% from the measured density (root mean square) in 45 oxide glasses and dense films.", "g_per_cm3": 3.5}, "thermal_conductivity": {"method": "Calculated by the harmonic theory of Allen and Feldman, in r²SCAN+rVV10 without spin, by our plane-wave PAW DFT code. That relaxed the cell's atoms again at its volume, to 0.003 eV/Å, and found its force constants by perturbation theory, at 500 eV and Γ. They were interpolated to 4×4×4 wavevectors, with the long-ranged forces of the Born charges. A mode's diffusivity sums its couplings to the others by the heat flux, and we gave that sum's delta function a Gaussian's standard deviation of 1.3 meV, which is four spacings of the lower half of the modes. The modes have Bose–Einstein statistics, and the structure is frozen at every temperature. Anharmonicity, the long free paths of sound waves, any electrons' heat and a film's interfaces are left out.", "known_error": "It usually reads low, and it failed its check on films. For about 55 bulk oxide glasses at room temperature, it gave a median 0.8 of the measured value, and 0.65 to 1.1 for eight in ten. About a quarter of those were measured as diffusivities, which we multiplied by our own heat capacities. For 19 oxide and nitride films the median was 0.8 too, but that range was 0.5 to 1.6, and it predicted the changes between one laboratory's films no better than assuming none. In–Zn and In–Ga–Zn oxides read 0.45 to 0.75, and no oxide of Hf or Zr could be checked. Other temperatures are nearly unchecked, and the cold values can be much lower still, as Si₃N₄'s was at 100 K.", "at_300_k_w_per_m_k": 0.645, "along_x_y_and_z_at_300_k_w_per_m_k": [0.619, 0.559, 0.757], "by_temperature_w_per_m_k": {"100 K": 0.343, "150 K": 0.462, "200 K": 0.544, "250 K": 0.602, "300 K": 0.645, "400 K": 0.701, "500 K": 0.734, "600 K": 0.755}}, "dielectric_response": {"method": "Perturbation theory in r²SCAN+rVV10 by our DFT code, on a shifted 2×2×2 mesh, with the ions' part from the harmonic modes at Γ. One soft mode can dominate that part in a cell.", "known_error": "These weren't themselves checked against measurements. In 356 oxide cells both constants were a median 2% above those of a method in VASP, whose static constant erred by about 25% against measured oxides. That one was 1.6 to 1.8 times too high for five of nine films with much La or Zr, and only 0.4 to 0.6 of the four highest measured constants, those of Nb₂O₅, SrTa₂O₆, LaLuO₃ and a bismuth borate.", "electronic_dielectric_constant": 2.64, "static_dielectric_constant": 8.62, "mean_born_charges_e": {"Al": 2.52, "B": 2.01, "Ba": 2.6, "O": -1.8, "Si": 3.02}}, "run_times": ["r²SCAN+rVV10 relaxation, perturbation theory with a field and Allen–Feldman sums in our DFT code (100 atoms): 450 s on 16 vCPUs (AMD EPYC)."]}